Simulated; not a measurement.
{"material": "amorphous Hf₈₂W₁₈ oxide", "family": "optical oxide films and glasses", "design": {"base": "Hf", "second": "W", "second_percent": 18, "third": null, "third_percent": 0, "fourth": null, "fourth_percent": 0}, "nominal_atomic_percent": {"Hf": 25.79, "O": 68.55, "W": 5.66}, "method": "One cell of this glass, which learned potentials quenched from the melt and DFT then relaxed. One cell's values scatter about the glass's. Springs kept the hot anions from pairing. So fast a quench leaves more disorder than a real glass has, and the composition may really crystallise or unmix. VASP then calculated the cells in r²SCAN+rVV10 at one k-point, without spin. A cell counts as relaxed if no force is over 0.15 eV/Å. A learned potential proposes how the ions follow a strain or a field, and directions in which it slides are pinned. That can leave one cell's modulus a fifth too high. The moduli are Voigt's averages, an upper bound. Neighbours are counted within 1.32 times the cation's usual distance to its three nearest anions, and their means are over the cations. The mean bond length averages each kind of bond's median. The formation energy is from the elements' crystals and molecules, whose runs had their own cutoff and k-meshes, with no correction. The electrons' responses are plain r²SCAN's. The spectrum is of independent electrons on a finer mesh, with the empty bands raised by HSE06's shift. Tauc's line is fitted where α is 30,000 to 200,000 per cm, and no gap is given where it ends well below the cells' lowest transitions. The index is at 633 nm, from ε∞ in a finite field, with that spectrum's dispersion.", "check_against_measurements": {"summary": "Against measurements on dense films and bulk glasses of oxides and oxynitrides, this method's mean error, and its root-mean-square error in a change, were: density 1% low and 5% (45 cases); Young's modulus 18% low and 21% (29 cases); index 1% high and 3% (34 cases); dielectric constant κ 3% low and 37% (76 cases); Tauc gap 13% low and 23% (31 cases, and 1 with no value). Over amorphous materials of all sorts, they were 1% high and 2% for 50 bond lengths, and 1% high and 13% for 53 coordination numbers. No formation energy or thermal conductivity was compared.", "properties": {"density": {"bar": "met", "least_change_taken_as_resolved": "12%"}, "Young's modulus": {"bar": "missed, with an error in a change of 21% (23% among films), against a bar of 11% and 64% for predicting no change", "least_change_taken_as_resolved": "26%"}, "refractive index": {"bar": "missed, with an error in a change of 4.1% among films, against a bar of 3.5% and 19% for predicting no change", "least_change_taken_as_resolved": "7%"}, "dielectric constant κ": {"bar": "missed, with an error in a change of 37% (45% among films), against a bar of 15% and 90% for predicting no change", "least_change_taken_as_resolved": "57%"}, "Tauc gap": {"bar": "missed, with an error in a change of 23%, against a bar of 9% and 39% for predicting no change", "least_change_taken_as_resolved": "26%"}, "mean bond length": {"bar": "missed, with an error in a change of 2.7% among films, against a bar of 2% and 22% for predicting no change", "least_change_taken_as_resolved": "4%"}, "mean coordination number": {"bar": "missed, with an error in a change of 13% (15% among films), against a bar of 10% and 69% for predicting no change", "least_change_taken_as_resolved": "17%"}}}, "atoms_in_the_cell": {"Hf": 26, "O": 70, "W": 6}, "density_g_per_cm3": 8.809, "youngs_modulus_gpa": 130.18, "mean_coordination": 6.312, "mean_bond_length_angstrom": 2.067, "formation_energy_ev_per_atom": -3.395, "static_dielectric_constant": 16.848, "refractive_index": 2.106, "tauc_gap_ev": 4.336, "bulk_modulus_gpa": 114.166, "shear_modulus_gpa": 49.689, "electronic_dielectric_constant": 4.27, "hse06_gap_between_levels_at_gamma_ev": 4.416, "failures": [], "structure_from_the_learned_potential": {"cubic_cell_side_angstrom": 10.944, "positions_angstrom": {"Hf": [[2.086, 5.523, 9.711], [4.61, 5.475, 7.474], [1.492, 2.558, 1.158], [7.221, 4.481, 2.721], [0.529, 0.28, 7.844], [2.912, 8.471, 6.757], [10.173, 3.246, 9.765], [3.478, 6.463, 1.908], [8.742, 1.229, 0.872], [9.194, 6.641, 8.798], [8.446, 0.537, 6.567], [6.475, 3.123, 6.111], [3.822, 3.256, 4.165], [1.642, 3.239, 7.157], [1.383, 0.581, 4.678], [4.146, 8.16, 9.777], [4.662, 3.271, 0.889], [6.424, 8.631, 6.541], [6.766, 6.924, 0.85], [5.277, 6.262, 4.631], [3.508, 0.165, 0.586], [6.464, 1.4, 3.077], [9.968, 2.712, 4.569], [7.847, 9.19, 3.454], [7.157, 4.135, 9.67], [0.905, 8.467, 10.208]], "O": [[7.586, 6.202, 10.002], [3.374, 4.82, 0.653], [0.737, 10.259, 9.438], [1.819, 0.634, 1.383], [4.807, 7.39, 0.631], [2.278, 7.993, 8.605], [1.687, 10.302, 6.425], [8.289, 2.53, 10.24], [0.324, 1.827, 3.414], [5.376, 2.944, 9.883], [6.042, 6.633, 6.586], [5.955, 10.342, 3.478], [1.381, 5.255, 7.439], [2.418, 1.461, 8.079], [2.314, 2.425, 5.41], [7.704, 10.017, 5.435], [10.827, 6.028, 4.179], [7.986, 8.068, 7.826], [3.275, 0.154, 4.119], [9.694, 6.366, 6.761], [0.074, 2.327, 8.157], [4.477, 9.334, 5.618], [1.834, 7.419, 2.802], [10.543, 1.913, 0.451], [3.623, 6.701, 6.114], [8.034, 2.028, 4.783], [9.707, 4.565, 0.452], [6.296, 4.384, 7.86], [0.076, 3.946, 5.786], [3.625, 5.211, 3.61], [5.4, 1.951, 4.77], [5.793, 6.072, 2.576], [5.484, 3.332, 2.786], [0.355, 9.323, 1.109], [7.333, 8.551, 1.699], [10.486, 1.006, 5.821], [3.255, 3.857, 8.343], [4.736, 8.608, 7.915], [9.269, 4.13, 3.31], [8.303, 6.032, 2.028], [3.145, 2.178, 10.769], [7.781, 2.209, 7.317], [8.216, 10.785, 10.495], [1.15, 7.542, 6.01], [10.673, 6.922, 1.514], [5.087, 1.969, 7.383], [9.46, 8.485, 9.81], [9.704, 8.441, 3.497], [2.887, 9.46, 10.563], [4.603, 4.272, 5.824], [9.538, 10.598, 7.97], [6.375, 4.558, 0.605], [4.485, 0.338, 9.568], [3.769, 9.676, 2.012], [6.844, 4.692, 4.7], [4.182, 7.8, 3.59], [7.721, 2.573, 1.956], [5.206, 1.164, 1.435], [6.669, 7.891, 4.565], [0.204, 6.573, 9.495], [4.036, 6.169, 9.253], [3.065, 2.762, 2.402], [9.074, 4.576, 8.762], [0.963, 9.834, 3.723], [7.01, 10.384, 7.88], [2.226, 7.012, 0.153], [8.185, 0.158, 2.555], [6.505, 8.705, 10.024], [0.764, 4.324, 2.134], [1.107, 3.862, 10.309]], "W": [[10.178, 5.271, 2.002], [4.321, 9.655, 3.72], [0.395, 8.48, 2.664], [4.108, 1.918, 8.831], [7.92, 9.501, 9.249], [0.251, 5.994, 5.918]]}}, "structure_relaxed_by_dft": {"cubic_cell_side_angstrom": 10.897, "positions_angstrom": {"Hf": [[2.065, 5.474, 9.608], [4.623, 5.511, 7.447], [1.514, 2.516, 1.169], [7.229, 4.498, 2.733], [0.533, 0.274, 7.78], [2.894, 8.48, 6.763], [10.146, 3.206, 9.702], [3.332, 6.407, 1.871], [8.736, 1.232, 0.87], [9.141, 6.602, 8.719], [8.425, 0.515, 6.54], [6.458, 3.129, 6.112], [3.81, 3.243, 4.165], [1.662, 3.21, 7.093], [1.425, 0.53, 4.578], [4.089, 8.107, 9.795], [4.673, 3.255, 0.903], [6.326, 8.643, 6.517], [6.718, 6.904, 0.842], [5.187, 6.214, 4.577], [3.571, 0.124, 0.647], [6.466, 1.461, 3.102], [9.942, 2.692, 4.54], [7.784, 9.257, 3.421], [7.139, 4.113, 9.635], [0.836, 8.404, 10.206]], "O": [[7.55, 6.166, 9.948], [3.332, 4.747, 0.661], [0.8, 10.16, 9.34], [1.907, 0.584, 1.506], [4.73, 7.266, 0.659], [2.28, 7.957, 8.619], [1.68, 10.264, 6.357], [8.262, 2.508, 10.21], [0.356, 1.871, 3.359], [5.368, 2.923, 9.843], [6.056, 6.643, 6.454], [6.026, 10.483, 3.692], [1.419, 5.24, 7.371], [2.412, 1.44, 8.036], [2.338, 2.349, 5.368], [7.822, 9.818, 5.481], [10.878, 6.04, 4.106], [7.913, 8.031, 7.819], [3.19, 10.704, 3.986], [9.642, 6.317, 6.676], [0.086, 2.32, 8.082], [4.451, 9.393, 5.706], [1.769, 7.586, 2.674], [10.551, 1.856, 0.418], [3.601, 6.706, 6.104], [7.991, 2.003, 4.767], [9.677, 4.524, 0.431], [6.298, 4.421, 7.818], [0.13, 3.941, 5.719], [3.546, 5.181, 3.588], [5.359, 1.977, 4.78], [5.817, 6.063, 2.609], [5.486, 3.366, 2.807], [0.137, 9.389, 1.073], [7.192, 8.55, 1.72], [10.444, 1.013, 5.783], [3.254, 3.832, 8.308], [4.724, 8.508, 7.931], [9.286, 4.171, 3.317], [8.296, 6.033, 1.965], [3.143, 2.124, 10.736], [7.757, 2.195, 7.309], [8.139, 10.728, 10.479], [1.139, 7.557, 6.018], [10.654, 6.911, 1.377], [5.075, 1.963, 7.371], [9.403, 8.434, 9.777], [9.498, 8.218, 3.403], [2.827, 9.359, 10.696], [4.57, 4.296, 5.809], [9.489, 10.562, 7.976], [6.365, 4.537, 0.622], [4.46, 0.279, 9.537], [4.322, 9.643, 1.949], [6.834, 4.678, 4.709], [3.972, 7.679, 3.586], [7.77, 2.605, 1.977], [5.262, 1.221, 1.423], [6.235, 8.127, 4.406], [0.19, 6.537, 9.389], [4.023, 6.118, 9.239], [3.089, 2.71, 2.414], [9.042, 4.54, 8.708], [0.569, 9.861, 3.745], [6.941, 10.354, 7.855], [2.171, 6.927, 0.131], [8.226, 0.174, 2.56], [6.442, 8.635, 10.02], [0.815, 4.342, 2.063], [1.11, 3.818, 10.236]], "W": [[10.162, 5.276, 1.963], [4.501, 9.437, 3.734], [0.231, 8.498, 2.609], [4.089, 1.885, 8.82], [7.856, 9.452, 9.222], [0.283, 5.989, 5.866]]}}, "run_times": ["melt and quench on the learned potential PET-MAD-S 1.6 (with VASP's single points, to correct its pressure), 2 runs (102 atoms): 9,828 to 10,157 s each on 4 vCPUs (AMD EPYC).", "r²SCAN+rVV10 relaxation in VASP, 6 runs (98 to 102 atoms): 421 to 1,506 s each on 16 vCPUs (AMD EPYC, Intel Xeon).", "r²SCAN response to a field in VASP, 4 runs (98 to 102 atoms): 1,253 to 3,236 s each on 16 vCPUs (AMD EPYC, Intel Xeon).", "r²SCAN+rVV10 force constants in VASP, 4 runs (98 to 102 atoms): 742 to 1,109 s each on 16 vCPUs (AMD EPYC).", "r²SCAN+rVV10 elastic constants in VASP, 6 runs (98 to 102 atoms): 1,043 to 2,907 s each on 16 vCPUs (AMD EPYC, Intel Xeon).", "HSE06 levels in VASP, 4 runs (98 to 102 atoms): 247 to 377 s each on 16 vCPUs (Intel Xeon).", "r²SCAN optical spectrum in VASP, 4 runs (98 to 102 atoms): 633 to 1,374 s each on 16 vCPUs (AMD EPYC, Intel Xeon).", "melt and quench on the learned potential PET-MAD-S 1.6, 4 runs (98 to 102 atoms): 9,633 to 11,331 s each on 4 vCPUs (AMD EPYC).", "r²SCAN response to a field in VASP (again, by damped steps, as the Born charges had missed their sum rule) (102 atoms): 4,124 s on 16 vCPUs (AMD EPYC)."]}